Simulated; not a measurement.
{"material": "Pm-3m YZn(110) on I4/mmm NbGa₃(112)", "family": "joints between two conductors", "design": {"substrate": "NbGa3", "film": "YZn", "fit": 1}, "method": "One abrupt interface between two stoichiometric slabs in vacuum, at 0 K, with the film strained to the substrate. Indices are on the axes of each space group's standard setting. Each crystal was relaxed beforehand in r²SCAN+rVV10 in VASP. The learned potential PET-MAD ranked its faces and endings, and with D3 chose the arrangement, and but for magnetic metals and some other magnets set the film's thinning and inner displacements and each slab's far face, which DFT holds as they are. r²SCAN+rVV10 in our DFT code (PAW, 480 eV, dipole correction) relaxed up to 6 Å on each side of the interface, and the same atoms of each slab alone, for up to three pairs of endings. The values are those of the pair with the highest work of separation less the cost of its two cuts, which is the potential's less what the bare slabs gain in DFT.", "check_against_measurements": {"summary": "The works were compared with published values for 30 pairs. The 6 pairs of solid elements, whose values rest on estimated surface energies, were 0.27 J/m² off (root mean square), but the 24 of a metal on a carbide, nitride or boride, mostly measured as liquid drops and then raised by 28% (the median by which the solid metals' calculated surface energies exceed their liquids' measured surface tensions), were 1.3 J/m² too high on average, and their differences hardly beat predicting none (1.15 against 1.26 J/m²). The work functions of 41 faces, nearly all of elements, were 0.31 eV off, and 0.11 eV too low on average. Works between other compounds, and the distance, are unchecked. About a fifth of the library was added after this comparison: most of its magnets, ordered alloys and semimetals, every crystal of over 24 atoms, and those with Pr, Nd or a noble gas.", "properties": {"work of separation": {"bar": "missed, with an error in a change of 1.18 J/m², against a bar of 0.45 and 1.44 for predicting no change", "least_change_taken_as_resolved": "1.45 J/m²"}, "contact potential": {"bar": "missed, with an error in a change of 0.41 eV, against a bar of 0.30 and 0.82 for predicting no change", "least_change_taken_as_resolved": "0.45 eV"}}}, "warnings": ["Nothing tests how far the two crystals would react in time, or whether this interface could be grown. Other faces, endings or oxygen contents can give very different values."], "substrate": {"formula": "NbGa3", "space_group": "I4/mmm", "lattice_lengths_A": [3.779, 3.779, 8.69], "face": "(112)", "cells_in_the_ending": 1, "outer_planes_before_relaxing": "NbGa₃, NbGa₃ at 2.3 Å", "on_the_relaxed_bare_face": "each element's outermost atom lies at a depth of 0.0 Å for Ga and 0.5 Å for Nb", "bare_work_function_eV": 4.34}, "film": {"formula": "YZn", "space_group": "Pm-3m", "lattice_lengths_A": [3.553, 3.553, 3.553], "face": "(110)", "cells_in_the_ending": 1, "outer_planes_before_relaxing": "YZn, YZn at 2.5 Å", "on_the_relaxed_bare_face": "each element's outermost atom lies at a depth of 0.0 Å for Y and 0.0 Å for Zn", "note": "The lattice lengths are the unstrained crystal's, and the bare levels the strained film's.", "bare_work_function_eV": 3.77}, "fit": "3 cells of YZn(110) on 2 of NbGa₃(112), with [1-10] along [11-1], in 54.5 Å² and 78 atoms; the film is strained by +1.5% and +0.3% in the plane and −0.5% along its normal", "values": {"work_of_separation_J_per_m2": 2.71, "shortest_distance_across_A": 2.52, "contact_potential_eV": -0.57}, "standard_errors": {}, "definitions": {"work_of_separation_J_per_m2": "The energy to part the interface into two relaxed slabs, with the film still strained.", "shortest_distance_across_A": "The shortest distance between an atom of the substrate and one of the film.", "contact_potential_eV": "The film's work function less the substrate's, on the bare faces that join."}, "search": ["the learned potential PET-MAD, with D3's dispersion, relaxed 32 placings, and has a work of separation of 2.86 J/m² for this one", "NbGa₃ ends, before relaxing and in one cell of its face, in NbGa₃, NbGa₃ at 2.3 Å", "YZn ends, before relaxing and in one cell of its face, in YZn, YZn at 2.5 Å"], "other_endings": [], "bonding": "shortest distance across 2.52 Å (Zn–Ga, the film's atom first); contacts within 1.17 times their covalent radii and 0.7 Å of both atoms' shortest: Zn–Ga 5.5 per nm² at 2.52–2.74 Å, Y–Ga 12.8 per nm² at 2.86–3.24 Å, Zn–Nb 3.7 per nm² at 2.90–2.91 Å, Y–Nb 3.7 per nm² at 3.15–3.16 Å", "structure": {"cell_A": [[5.101, 0.0, 0.0], [0.0, 10.688, 0.0], [0.0, 0.0, 38.4]], "symbols": "Nb Ga Ga Ga Nb Ga Ga Ga Nb Ga Ga Ga Nb Ga Ga Ga Nb Ga Ga Ga Nb Ga Ga Ga Nb Ga Ga Ga Nb Ga Ga Ga Nb Ga Ga Ga Nb Ga Ga Ga Nb Ga Ga Ga Nb Ga Ga Ga Y Zn Y Zn Y Zn Y Zn Y Zn Y Zn Y Zn Y Zn Y Zn Y Zn Y Zn Y Zn Y Zn Y Zn Y Zn", "substrate_atoms": 48, "positions_from_the_learned_potential_A": [[3.24, 2.67, 7.64], [3.21, 10.68, 7.11], [0.66, 1.39, 7.47], [0.66, 3.96, 7.47], [4.6, 10.69, 9.77], [4.69, 2.67, 9.79], [2.07, 4.03, 9.75], [2.07, 1.31, 9.75], [0.9, 2.67, 12.06], [0.9, -0.0, 12.06], [3.45, 1.34, 12.06], [3.45, 4.01, 12.06], [2.3, 0.01, 14.31], [2.28, 2.67, 14.37], [4.85, 4.0, 14.35], [4.85, 1.34, 14.35], [3.69, 2.67, 16.66], [3.64, 0.01, 16.59], [1.13, 1.36, 16.67], [1.13, 3.98, 16.68], [5.03, 10.67, 18.8], [4.59, 2.67, 19.29], [2.4, 4.12, 19.0], [2.4, 1.22, 18.99], [3.24, 8.01, 7.64], [3.21, 5.34, 7.11], [0.66, 6.73, 7.47], [0.66, 9.31, 7.47], [4.6, 5.34, 9.77], [4.69, 8.01, 9.79], [2.07, 9.37, 9.75], [2.07, 6.66, 9.75], [0.9, 8.02, 12.06], [0.9, 5.34, 12.06], [3.45, 6.68, 12.06], [3.45, 9.35, 12.06], [2.3, 5.34, 14.31], [2.31, 8.02, 14.34], [4.85, 9.36, 14.31], [4.85, 6.67, 14.32], [3.75, 8.01, 16.59], [3.63, 5.32, 16.6], [1.12, 6.67, 16.58], [1.12, 9.36, 16.57], [5.02, 5.36, 18.8], [0.16, 8.01, 19.12], [2.63, 9.3, 18.73], [2.62, 6.73, 18.74], [1.53, 9.76, 31.29], [4.08, 0.86, 31.26], [4.08, 9.77, 28.82], [1.53, 0.86, 28.86], [1.53, 9.77, 26.34], [4.08, 0.86, 26.34], [4.08, 9.76, 23.82], [1.51, 0.84, 23.89], [1.6, 9.83, 21.35], [4.11, 0.93, 21.32], [1.53, 2.64, 31.29], [4.08, 4.42, 31.26], [4.08, 2.65, 28.82], [1.53, 4.43, 28.86], [1.53, 2.64, 26.34], [4.08, 4.42, 26.34], [4.05, 2.63, 23.88], [1.51, 4.44, 23.9], [1.49, 2.66, 21.46], [4.11, 4.38, 21.33], [1.53, 6.2, 31.29], [4.08, 7.99, 31.26], [4.08, 6.21, 28.82], [1.53, 7.99, 28.86], [1.53, 6.21, 26.34], [4.08, 7.99, 26.34], [4.08, 6.17, 23.83], [1.51, 7.99, 23.85], [1.6, 6.17, 21.36], [4.12, 7.97, 21.36]], "relaxed_positions_A": [[3.24, 2.67, 7.64], [3.21, 10.68, 7.11], [0.66, 1.39, 7.47], [0.66, 3.96, 7.47], [4.6, 10.69, 9.77], [4.69, 2.67, 9.79], [2.07, 4.03, 9.75], [2.07, 1.31, 9.75], [0.9, 2.67, 12.06], [0.9, 0.0, 12.06], [3.45, 1.34, 12.06], [3.45, 4.01, 12.06], [2.29, 0.01, 14.32], [2.26, 2.67, 14.4], [4.84, 4.0, 14.36], [4.84, 1.34, 14.36], [3.66, 2.67, 16.67], [3.6, 0.01, 16.64], [1.11, 1.36, 16.72], [1.11, 3.98, 16.72], [5.0, 10.66, 18.82], [4.64, 2.67, 19.28], [2.4, 4.11, 19.05], [2.41, 1.23, 19.05], [3.24, 8.01, 7.64], [3.21, 5.34, 7.11], [0.66, 6.73, 7.47], [0.66, 9.31, 7.47], [4.6, 5.34, 9.77], [4.69, 8.01, 9.79], [2.07, 9.37, 9.75], [2.07, 6.66, 9.75], [0.9, 8.02, 12.06], [0.9, 5.34, 12.06], [3.45, 6.68, 12.06], [3.45, 9.35, 12.06], [2.29, 5.34, 14.33], [2.28, 8.01, 14.36], [4.84, 9.36, 14.33], [4.84, 6.67, 14.33], [3.72, 8.01, 16.59], [3.6, 5.32, 16.64], [1.1, 6.67, 16.6], [1.1, 9.36, 16.6], [4.99, 5.36, 18.83], [0.15, 8.01, 19.1], [2.62, 9.3, 18.78], [2.62, 6.73, 18.8], [1.53, 9.77, 31.32], [4.08, 0.87, 31.29], [4.08, 9.78, 28.85], [1.53, 0.87, 28.89], [1.53, 9.78, 26.37], [4.08, 0.87, 26.37], [4.07, 9.78, 23.86], [1.47, 0.85, 23.93], [1.56, 9.84, 21.38], [4.06, 1.0, 21.37], [1.53, 2.65, 31.32], [4.08, 4.43, 31.29], [4.08, 2.65, 28.85], [1.53, 4.43, 28.89], [1.53, 2.65, 26.37], [4.08, 4.43, 26.37], [4.03, 2.65, 23.94], [1.48, 4.45, 23.93], [1.45, 2.65, 21.52], [4.06, 4.32, 21.37], [1.53, 6.21, 31.32], [4.08, 7.99, 31.29], [4.08, 6.21, 28.85], [1.53, 7.99, 28.89], [1.53, 6.21, 26.37], [4.08, 7.99, 26.37], [4.07, 6.21, 23.87], [1.48, 7.99, 23.9], [1.56, 6.16, 21.38], [4.02, 7.98, 21.3]], "largest_force_eV_per_A": 0.031}, "run_times": ["structure search with the learned potential PET-MAD and D3 (78 atoms): 83 s on 16 vCPUs (AMD EPYC).", "r²SCAN+rVV10 relaxation of a slab in our DFT code, 3 runs (30 to 78 atoms): 20 to 141 s each on 16 vCPUs (AMD EPYC, Intel Xeon).", "r²SCAN+rVV10 single point of a slab in our DFT code, 3 runs (30 to 78 atoms): 35 to 150 s each on 16 vCPUs (Intel Xeon)."]}